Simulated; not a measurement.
{"formula": "Th2O(PO4)2", "space_group": "Cmce", "property": "point defect", "of": {"defect": "interstitial O"}, "method": {"name": "r²SCAN supercell at one k-point, searched from several starting structures in PBEsol, corrected for its size, and set against HSE06's band edges", "program": "VASP 6.6.1, with our DFT code for the band edges and the permittivity, and pydefect 0.10.1 for the correction"}, "notes": ["Charges from +2 to −2 were calculated, in a supercell of 104 atoms whose images lie 11.7 Å apart. There, at one mean-value k-point, away from Γ, VASP relaxed 16 defect structures with PBEsol, and then, with r²SCAN, the best at each charge that the defect held. A relaxation stops, often at its first step in the second functional, once it is predicted to gain under 4 meV more in the first or 8 meV in the second, and that gain is counted. One that runs out of steps may have up to 50 meV left. The size correction (after Kumagai and Oba) uses a static permittivity of 8.7 to 9.6 by axis.", "The band edges are HSE06's, by our DFT code, 7.0 eV apart. Aligned by the mean electrostatic potential, HSE06's valence-band top lies 0.79 eV below r²SCAN's, and its conduction-band bottom 0.38 eV above r²SCAN's, whose gap is 5.78 eV with the supercell's settings. These values leave out spin–orbit coupling, which narrows the ground state's gap by 0.10 eV. Unless it is said below, a deep level stays put while those edges move, so its depth changes by that edge's shift.", "Each charge's spin was chosen at a k-point that splits degenerate levels, and in PBEsol unless another came close there, so a higher one may be the true one. Only its likeliest places were calculated, so a lower one may have been missed. Only the nearest neighbours are listed, so longer bonds may be left out.", "The remaining notes are on the crystal's structure and ground state.", "The gap in r²SCAN is typically 20 to 30% too narrow, by our tests."], "caution": "Some of these results are doubtful; see the notes after them.", "values": {"stable_charges": null, "transition_levels": null, "formation_energy_with_fermi_level_at_valence_band_top_eV": null, "formation_energy_with_fermi_level_in_mid_gap_eV": null}, "structure": {"cell": {"a": 7.219, "b": 9.266, "c": 12.915}, "sites": [["Th", "8f", 0, 0.2072, 0.0725], ["P", "8f", 0, 0.1104, 0.3595], ["O", "4a", 0, 0, 0], ["O", "8f", 0, 0.0519, 0.6236], ["O", "8f", 0, 0.1462, 0.2448], ["O", "16g", 0.167, 0.1822, 0.416]], "relaxed_in": "r²SCAN", "starting_structure": "a calculated one from the Materials Project"}, "ground_state": {"method": "r²SCAN", "program": "our DFT code", "energy_above_hull_meV_per_atom": 9, "magnetic_order": "none"}, "notes_on_the_results": {"notes": ["The defect's levels aren't settled, since at a charge of +2 a run didn't finish or didn't settle.", "The study goes on without counting those runs of the defect, so none of the numbers below is settled. That leaves no calculated state at a charge of +2, though one there may be stable. It may lie far lower, so any formation energy below may be far too high, and any charge beyond those that were calculated is a guess. As the Fermi level rises through the gap, the defect's charge goes from +1 to 0, then −1, then −2. (+1/0) lies 1.66 eV above the valence-band top and 5.29 eV below the conduction-band bottom. (0/−1) lies 3.49 eV above the valence-band top and 3.46 eV below the conduction-band bottom. (−1/−2) lies 3.83 eV above the valence-band top and 3.12 eV below the conduction-band bottom.", "At a charge of −2, it has 1 P at 1.61 Å, and one O atom has moved 1.0 Å away from it. At a charge of −1, with one unpaired electron and 94% of the atoms' spin on two O, it has 1 O at 2.17 Å and 2 Th at 2.24 to 2.28 Å, and one O atom has moved 1.1 Å away from it. At a charge of 0, it has 1 O at 1.52 Å, and one O atom has moved 0.8 Å away from it. At a charge of +1, with one unpaired electron and 95% of the atoms' spin on two O, it has 1 O at 1.35 Å.", "Formation energy, not settled: 1.49 eV with the Fermi level in mid-gap (−0.17 eV at the valence-band top and −5.09 eV at the conduction-band bottom), under the conditions of growth that favour the defect most, with a chemical potential, counted from the element at 0 K, of −1.10 eV for O, in equilibrium with O₂ gas at 1000 K and 1 bar. Under the conditions that favour it least, it costs 2.43 eV more. Where the energy is below zero, the defect would form until it had moved the Fermi level. These energies put the crystal 9 meV per atom above its competing phases of other formulas, which is within the functional's error, so it is taken as level with them, which narrows the chemical potentials' range or fixes them.", "At a charge of −1 the defect can capture a hole from the valence-band top, which frees 3.49 eV. Its luminescence isn't settled, since its levels aren't, so these numbers are only for information. The atoms then move, by 5.5 amu^½ Å in mass-weighted distance, and give 2.85 eV to phonons, so the emission peaks at 0.64 eV. Of that relaxation, 0.33 eV is the correction for the cell's size, mostly for the ions' polarisation beyond it. The motion and its forces are only those within the cell. By the forces that set off that motion, the phonons' mean energy is 26 meV, and so the Huang–Rhys factor is 111. That makes the band 0.64 eV wide at half its height in the cold, and 0.94 eV at 300 K. The two states' parabolas cross 0.04 eV up, which is the classical barrier to capture without light. Any error in HSE06's gap passes into these energies.", "At a charge of +2 at least one starting structure didn't settle, or rearranged the whole cell, and is left out. Much of the conduction-band bottom lies on Th, whose 5f levels r²SCAN misplaces, so the defect's levels are less sure than usual."], "on_the_method": {"known_error": "This sort of defect wasn't checked systematically, but donors' levels deeper than 0.1 eV were 0.4 eV from measured ones on average, and anion vacancies' 0.6 eV; formation energies were 0.5 eV off for Schottky and Frenkel pairs, nearly all in halides, and a like calculation of neutral oxygen vacancies was 0.8 eV off."}}, "run_times": {"this_property": ["Our DFT code, r²SCAN single point (26 atoms, 24 k-points): 16 s on 4 vCPUs (Intel Xeon).", "Our DFT code, HSE06 single point (26 atoms, 16 k-points): 49 s on 16 vCPUs (AMD EPYC).", "Our DFT code, r²SCAN single point with band energies (26 atoms, 75 k-points, bands at 4 k-points): 6 s on 16 vCPUs (AMD EPYC).", "Our DFT code, r²SCAN DFPT Γ-point phonons, permittivity and Born charges with their ground state (26 atoms, 24 k-points, further k-points of its own for the field's response): 84 s on 16 vCPUs (Intel Xeon).", "pydefect, finite-size charge corrections, 14 runs: 2 to 4 s each on 4 vCPUs, summing to 33 s.", "Its runs, timed or not, include those on the perfect crystal, and any on an element, but not those behind its hull of competing phases."]}}